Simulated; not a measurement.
{"formula": "CaSi2O5", "space_group": "P-1", "property": "electronic permittivity and Born charges", "method": {"name": "HSE06 perturbation theory, with the ions held, on the structure from r²SCAN", "program": "dft", "known_error": "In our tests of HSE06 on 19 crystals without moments, the electronic permittivity was typically 2% from the measured one, and at worst 35% too low."}, "notes": ["The indices and the reflectance, at normal incidence, hold well below the gap and above the vibrations, and the polarisability is by Clausius and Mossotti's relation. A single permittivity is a mean over directions, and the single index and the reflectance follow from the mean electronic permittivity. The principal indices are listed lowest first, and the birefringence is their spread.", "Tensors have x along a and y in the plane of a and b, and a Born tensor is that of the atom at its site's listed position, with a row for each direction of the field. An element's sites are numbered in the structure's order.", "The structure's stability wasn't tested in HSE06.", "The remaining notes are on the crystal's structure and ground state.", "The measured crystal that matches it was made under high pressure, and may be only metastable at normal pressure.", "The gap in r²SCAN is typically 20 to 30% too narrow, by our tests."], "structure": {"cell": {"a": 6.52, "b": 7.243, "c": 7.55, "alpha": 69.52, "beta": 81.63, "gamma": 84.79}, "sites": [["Ca", "2i", 0.113, 0.5291, 0.2135], ["Ca", "2i", 0.3181, 0.9587, 0.3202], ["Si", "1a", 0, 0, 0], ["Si", "1h", 0.5, 0.5, 0.5], ["Si", "2i", 0.158, 0.1841, 0.5785], ["Si", "2i", 0.3, 0.7468, 0.778], ["Si", "2i", 0.3739, 0.3016, 0.93], ["O", "2i", 0.0251, 0.8478, 0.2418], ["O", "2i", 0.0696, 0.199, 0.3869], ["O", "2i", 0.1204, 0.8054, 0.9339], ["O", "2i", 0.2167, 0.4961, 0.9002], ["O", "2i", 0.2496, 0.3998, 0.5386], ["O", "2i", 0.2536, 0.1003, 0.9853], ["O", "2i", 0.3263, 0.9984, 0.6338], ["O", "2i", 0.3846, 0.6893, 0.5809], ["O", "2i", 0.4499, 0.6573, 0.2553], ["O", "2i", 0.4778, 0.2761, 0.1231]], "relaxed_in": "r²SCAN", "starting_structure": "a measured one from the Crystallography Open Database"}, "values": {"electronic_permittivity": 2.97, "refractive_index": 1.72, "principal_refractive_indices": [1.703, 1.721, 1.744], "birefringence": 0.041, "reflectance_below_the_gap": 0.07, "electronic_polarisability_Å3_per_formula_unit": 7.8, "electronic_permittivity_tensor": [[2.9, 0, 0.01], [0, 2.99, -0.04], [0.01, -0.04, 3.01]], "born_charges_e": [{"site": "Ca1", "mean": 2.46, "tensor": [[2.36, -0.05, 0.06], [-0.04, 2.49, -0.18], [0.05, -0.22, 2.52]]}, {"site": "Ca2", "mean": 2.43, "tensor": [[2.45, -0.05, 0.08], [-0.08, 2.38, -0.08], [0.1, -0.04, 2.47]]}, {"site": "Si1", "mean": 4.09, "tensor": [[4.09, 0, -0.32], [0.38, 4.14, 0.08], [-0.12, 0.07, 4.04]]}, {"site": "Si2", "mean": 4.05, "tensor": [[3.86, 0.04, -0.34], [0.36, 4.16, 0.05], [-0.12, 0.12, 4.14]]}, {"site": "Si3", "mean": 3.12, "tensor": [[2.92, 0.24, 0], [-0.03, 3.19, -0.1], [-0.03, -0.09, 3.25]]}, {"site": "Si4", "mean": 3.8, "tensor": [[3.43, -0.23, -0.04], [-0.01, 4.1, -0.07], [-0.03, -0.11, 3.88]]}, {"site": "Si5", "mean": 3.26, "tensor": [[3.1, 0.28, 0.18], [0, 3.22, -0.1], [-0.01, -0.12, 3.45]]}, {"site": "O1", "mean": -1.93, "tensor": [[-1.77, 0.02, 0.27], [0.02, -1.61, 0.01], [0.2, 0.03, -2.42]]}, {"site": "O2", "mean": -1.86, "tensor": [[-1.76, -0.07, -0.28], [-0.01, -1.81, 0.03], [-0.28, 0.03, -1.99]]}, {"site": "O3", "mean": -1.94, "tensor": [[-1.64, 0.48, 0.38], [0.4, -2.22, -0.2], [0.34, -0.23, -1.95]]}, {"site": "O4", "mean": -1.88, "tensor": [[-1.66, 0.11, 0.04], [0.12, -2.36, 0.23], [0.03, 0.26, -1.63]]}, {"site": "O5", "mean": -1.92, "tensor": [[-2.13, -0.61, 0.1], [-0.57, -2.03, 0.13], [0.1, 0.13, -1.6]]}, {"site": "O6", "mean": -1.91, "tensor": [[-2.18, -0.68, 0.08], [-0.65, -1.93, 0.21], [0.05, 0.18, -1.63]]}, {"site": "O7", "mean": -1.9, "tensor": [[-1.71, 0.32, -0.17], [0.31, -2.25, 0.41], [-0.12, 0.44, -1.75]]}, {"site": "O8", "mean": -1.96, "tensor": [[-1.43, 0.35, 0.18], [0.28, -2.3, -0.35], [0.16, -0.36, -2.15]]}, {"site": "O9", "mean": -1.91, "tensor": [[-1.7, 0.06, 0.17], [0.07, -1.58, 0.04], [0.19, 0.05, -2.44]]}, {"site": "O10", "mean": -1.93, "tensor": [[-2.25, -0.21, -0.71], [-0.18, -1.45, -0.04], [-0.64, -0.04, -2.09]]}]}, "ground_state": {"method": "r²SCAN", "program": "dft", "energy_above_hull_meV_per_atom": 62, "magnetic_order": "none"}, "run_times": {"this_property": ["HSE06 single point (32 atoms, 8 k-points): 53 s on 16 vCPUs (Intel Xeon).", "HSE06 DFPT permittivity and Born charges with their ground state (32 atoms, 8 k-points): 6.1 min on 16 vCPUs (AMD EPYC).", "Together these used 1.9 vCPU-hours."]}}